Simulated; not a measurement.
{"formula": "HfRhPdZn", "space_group": "F-43m", "property": "orbital make-up of the electronic states", "method": {"name": "r²SCAN, with Löwdin's projections of the states", "program": "our DFT code", "known_error": "In our tests on 61 crystals, our DFT code and VASP agreed within 0.05 eV on a centre and 1 point on a share nine times in ten, but another choice of orbitals often changes a share by 10 to 60% of itself, and typically moves a centre by 0.1 eV, or by 0.3 for an early metal's d and 0.7 for a metal's p."}, "notes": ["Our DFT code projects the states on free atoms' orbitals, made orthogonal by Löwdin's method, and our own script averages over energy, so counts and shares are approximate.", "A shell's centre is the mean energy of the middle 80% of its filled states, over all its element's atoms, and its marks are the means around their 10% and 90% points. Its count includes its share of the bonds, so a formally empty shell has one too.", "In our tests against measurement (in arXiv:1505.05245 and arXiv:2007.11150), r²SCAN put the d states of Zn and Cd 1.6 to 3.2 eV too high.", "Energies are from the Fermi level, and states are counted down to −12 eV, or −17 for Hf 5d and Zn 3d. A shell may have gaps between its marks, so its centre is a mean and needn't be a level. Weight in a distant band can pull a mark far out, and the centre too.", "Densities of states are of both spins, and are converged to about 5%, except beside narrow peaks and in dips. Those at the Fermi level are averaged over about 0.1 eV, so beside a steep edge they take in its tail.", "The rest of the states lies in shells that aren't named, such as most elements' outer s, or in no orbital, as between the atoms. Most metals' empty p shells aren't projected on, so their neighbours' counts and shares take in part of that weight.", "These states are calculated without spin–orbit coupling, which would split Hf 5d."], "structure": {"cell": {"a": 6.293}, "sites": [["Hf", "4a", 0, 0, 0], ["Rh", "4c", 0.25, 0.25, 0.25], ["Pd", "4d", 0.75, 0.75, 0.75], ["Zn", "4b", 0.5, 0.5, 0.5]], "relaxed_in": "r²SCAN", "starting_structure": "a calculated one from the Open Quantum Materials Database"}, "values": {"filled_shells": {"Hf 5d": {"electrons_per_atom": 3.0, "centre_eV": -3.26, "lower_mark_eV": -6.0, "upper_mark_eV": -0.5}, "Rh 4d": {"electrons_per_atom": 8.5, "centre_eV": -2.89, "lower_mark_eV": -4.8, "upper_mark_eV": -1.7}, "Pd 4d": {"electrons_per_atom": 9.3, "centre_eV": -4.06, "lower_mark_eV": -5.4, "upper_mark_eV": -2.4}, "Zn 3d": {"electrons_per_atom": 10.0, "centre_eV": -7.41, "lower_mark_eV": -7.5, "upper_mark_eV": -6.8}}, "states_at_the_fermi_level_per_eV_per_atom": 0.56, "mean_states_per_eV_per_atom_in_ranges_from_the_fermi_level": {"−1.5 to 0 eV": 0.35, "−0.3 to 0 eV": 0.73, "0 to 0.3 eV": 0.58, "0 to 1.5 eV": 0.53}, "shares_at_the_fermi_level_percent": {"Hf 5d": 32, "Rh 4d": 22, "Pd 4d": 14, "the rest": 32}, "states_at_the_fermi_level_per_eV_per_atom_of_its_element": {"Hf 5d": 0.71, "Rh 4d": 0.5, "Pd 4d": 0.31, "Zn 3d": 0.009}}, "ground_state": {"method": "r²SCAN", "program": "our DFT code", "energy_above_hull_meV_per_atom": 51, "magnetic_order": "none"}, "notes_on_the_results": {"notes": ["Within 1.5 eV of the Fermi level the density of states, per eV and atom and averaged over about 0.1 eV, is highest (0.78) at −0.20 eV. It stays above half of that from −0.38 to +1.38 eV. Within 1.5 eV of the Fermi level it is lowest (0.12) at −0.55 eV."]}, "run_times": {"this_property": ["Our DFT code, r²SCAN single point with density of states (4 atoms, 10×10×10 k-mesh, 18×18×18 k-mesh for the density of states): 36 s on 4 vCPUs (Intel Xeon)."]}}